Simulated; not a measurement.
{"formula": "ScZrNi10", "space_group": "Pmmm", "property": "relaxed structure and formation energy", "method": {"name": "r²SCAN", "program": "dft", "known_error": "On magnetic metals in our tests, it missed measured formation enthalpies by 0.08 eV per atom and volumes by 2% on average. Its competing phases and elements may have used any of our builds. Put on one zero, their energies agreed within 0.13 meV per atom in nine of ten, but about one magnetic run in fifty ended in another state."}, "notes": ["A learned potential took the relaxation's first steps, and DFT finished it. No distortion of lower symmetry was looked for, except any that an order of spins or orbitals brings, so the crystal may be unstable against one.", "The hull is built from a list of measured and predicted phases of these elements, in the same method. Most of those were relaxed by a learned potential and then loosely by DFT, which in a few left the potential's cell as it was.", "In our tests the cohesive energies of 22 transition metals missed by 0.4 eV per atom on average, and a compound carries its elements' errors in proportion.", "The states at the Fermi level are averaged over about 0.1 eV.", "A label such as Ni1 counts that element's sites, in the structure's order.", "The formation energy is relative to hcp Sc (ferromagnetic in r²SCAN, unlike the real metal; the moments lower that metal by about 40 meV per Sc atom), ω-Zr (lower in r²SCAN than its usual form) and ferromagnetic fcc Ni.", "Our list of phases has no other structure of this formula, so none was compared."], "caution": "Some of these results are doubtful; see the notes after them.", "values": {"formation_energy_eV_per_atom": -0.267, "energy_above_hull_meV_per_atom": 22, "cohesive_energy_eV_per_atom": 4.95, "band_gap_eV": 0.0, "states_at_fermi_level_per_eV_per_atom": 0.72, "unenhanced_sommerfeld_coefficient_mJ_per_K2_per_mol_of_atoms": 1.69, "density_g_per_cm3": 8.01, "volume_Å3_per_atom": 12.49, "magnetic_order": "ferromagnetic", "kind_of_order_is_decided_in_this_method": true, "net_moment_μB_per_formula_unit": 3.48, "dimensions_of_bonding": 3, "is_polar": false, "nearest_neighbours_Å": {"Ni–Ni": 2.34, "Sc–Ni": 2.71, "Zr–Ni": 2.71}, "neighbours": {"Sc": "18 Ni (6 at 2.71, 4 at 3.06 and 8 at 3.07 Å)", "Zr": "18 Ni (6 at 2.71, 8 at 3.05 and 4 at 3.06 Å)", "Ni1": "8 Ni (4 at 2.34 and 4 at 2.38 Å) and 4 Zr at 3.06 Å [icosahedron]", "Ni2": "8 Ni (4 at 2.36 and 4 at 2.38 Å) and 4 Sc at 3.06 Å [icosahedron]", "Ni3": "9 Ni (6 at 2.38 and 3 at 2.71 Å), 1 Sc at 2.71 Å and 2 Zr at 2.71 Å", "Ni4": "9 Ni (6 at 2.38 and 3 at 2.71 Å), 1 Zr at 2.71 Å and 2 Sc at 2.71 Å", "Ni5": "8 Ni (2 at 2.34, 2 at 2.36 and 4 at 2.38 Å), 2 Zr at 3.05 Å and 2 Sc at 3.07 Å [icosahedron]"}, "shortest_distances_of_other_pairs_Å": {"Sc–Sc": 3.92, "Zr–Zr": 3.92}, "lowest_mixture_of_other_formulas": [{"formula": "ZrNi5", "space_group": "F-43m", "share_of_atoms": 0.5, "formation_energy_eV_per_atom": -0.302, "structure_is_from": "the Materials Project"}, {"formula": "ScNi4", "space_group": "C2/m", "share_of_atoms": 0.417, "formation_energy_eV_per_atom": -0.329, "structure_is_by_analogy": true}, {"formula": "Ni", "share_of_atoms": 0.083}], "energy_above_that_mixture_meV_per_atom": 22}, "structure": {"cell": {"a": 3.915, "b": 4.702, "c": 8.141}, "sites": [["Sc", "1a", 0, 0, 0], ["Zr", "1g", 0, 0.5, 0.5], ["Ni", "1d", 0.5, 0, 0.5], ["Ni", "1f", 0.5, 0.5, 0], ["Ni", "2q", 0, 0, 0.3333], ["Ni", "2r", 0, 0.5, 0.1666], ["Ni", "4v", 0.5, 0.2515, 0.2515]], "relaxed_in": "r²SCAN", "before_relaxation": {"source": "a calculated one from the Alexandria database", "space_group": "Pmmm", "cell": {"a": 3.963, "b": 4.752, "c": 8.21}, "sites": [["Sc", "1a", 0, 0, 0], ["Zr", "1g", 0, 0.5, 0.5], ["Ni", "1d", 0.5, 0, 0.5], ["Ni", "1f", 0.5, 0.5, 0], ["Ni", "2q", 0, 0, 0.3331], ["Ni", "2r", 0, 0.5, 0.1665], ["Ni", "4v", 0.5, 0.2515, 0.2516]]}}, "notes_on_the_results": {"notes": ["The relaxed crystal is itself among the listed phases, one from Alexandria.", "DFT often gives a metal weak moments that the real one lacks, so this one's may not be real."]}, "run_times": {"relaxation_and_ground_state": ["The learned potential PET-OMat, first guess at the structure, which DFT may not use (12 atoms): 10 s on 4 vCPUs (Intel Xeon).", "r²SCAN single point, 3 runs (12 atoms): from 13 s (320 k-points, light settings) to 37 s (600 k-points) on 4 vCPUs, summing to 68 s.", "r²SCAN single point, 13 runs (12 atoms, spin-polarised): from 10 s to 36 s (both of those: 320 k-points, light settings) on 16 vCPUs, summing to 3.3 min.", "r²SCAN relaxation, 2 runs (12 atoms, 5 steps): 17 s (600 k-points) and 19 s (252 k-points, spin-polarised) on 16 vCPUs (AMD EPYC).", "r²SCAN single point with band energies (12 atoms, 600 k-points, bands at 275 k-points, spin-polarised): 28 s on 16 vCPUs (AMD EPYC).", "Together these used 75 vCPU-minutes."]}}